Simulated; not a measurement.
{"subject": "A step of wet etching: the Ge–H bond of GeH₃–H, attacked in water by water, helped by NH₃, with 3 further water molecules", "context": "The molecule can be a dissolved product of etching. The etchant is met in ammonia and the SC-1 clean. Clusters and etchants are crossed systematically, so this needn't be a workable etch, and one step's rate isn't a film's etch rate.", "cluster_smiles": "[GeH3:1][H:2]", "etchant_smiles": "[OH2:3].N", "numbered_atoms": "1 is the centre, 2 leaves it, and 3 or an atom like it attacks. Protons on N, O, S and halogens are free to move, so the names are of the starting forms.", "total_charge": 0, "method": {"search": "A learned potential (OrbMol-v2), with a correction for the solvent that we fitted to DFT, searched at random for the complexes, intermediates and saddles, with protons passing directly or by way of the other molecules. It kept only paths on which the named etchant breaks the named bond, though a water may bind the centre too, and which leave the cluster's other bonds whole. So an attack by another of the molecules, on another bond or on a capping group may be faster. Most of that search ran on a quicker network that we taught to copy the potential, which then refined the lowest. All structures are closed shells, so no path by way of radicals, or of the solid's own electrons and holes, was searched.", "structures_and_vibrations": "B3LYP-D4 in PySCF, in a C-PCM continuum of water with SMD's radii (but at least 2 Å for metals), then converged the lowest candidates, followed each saddle downhill to both its ends by relaxations in short steps, and gave the vibrations, by differences of its forces. Its basis is def2-SVP on H to F, and def2-TZVP on heavier atoms without the main groups' f functions, with diffuse functions on N, chalcogens and halogens. Every structure, vibration and energy here is from DFT or beyond. ", "energies": "Final energies are single points by PySCF, in the def2-TZVPD basis with density fitting, in SMD's continuum of water at 25 °C, with SMD18's radii for Br and I and at least 2 Å for each metal. Elements past Kr have def2's scalar-relativistic core potentials, and there is no other relativity, no spin–orbit coupling and no counterpoise correction. The second continuum is C-PCM, with 1.2 times the van der Waals radii (1.32 Å for H, and at least 2.4 Å for metals) and no surface tensions. The values in a vacuum are on the same structures. There most ions with two or more negative charges don't bind their last electrons, which only the basis holds in. CCSD(T) is a composite estimate of its basis limit in a vacuum, with ωB97M-V's solvation energy added: Hartree–Fock in quadruple zeta, MP2's correlation extrapolated from triple and quadruple zeta (both by PySCF), and Psi4's DLPNO-CCSD(T) less its local MP2 in triple zeta, with its normal cut-offs, but for a tight one on pairs and looser ones on triples. The bases are jun-cc-pV(n+d)Z for H, B to F and Al to Cl, cc-pwCVnZ for the d block, and aug-cc-pwCVnZ less its highest diffuse shell for the heavier p block, with core potentials from Cu on. The d block's outer cores and the heavier p block's d shells are correlated, and other cores are frozen. On 14 small reactions of ours, the local approximation was 0.014 eV (0.6% of their mean size) from canonical CCSD(T) on average, and at most 0.04 eV (3%), and bound every complex a little too weakly.", "charges_and_bond_orders": "Charges, Wiberg's bond orders (both in intrinsic atomic orbitals) and frontier levels are ωB97M-V's in SMD. Atoms are numbered by their lines in that point's own structure, and angles are in degrees.", "free_energies": "A free energy adds to each method's energy the zero-point and thermal terms of a rigid rotor and harmonic oscillator, with Grimme's free-rotor entropy for soft modes, at 1 mol/L. Each state is the lowest arrangement that was found for it, with no symmetry number or entropy of conformers, so values are for one bond. Changes of conformer and of hydrogen bonds, the moves of protons away from an intermediate's centre or within the reactants' and products' complexes, and a metal's uptake of water are all taken to be fast.", "barriers_and_rates": "The barrier is the largest rise in free energy along the path, from the separate reactants, their complex, or any intermediate that is reached before that rise's top. B3LYP-D4, with estimated thermal terms, judges which minima off the path are so reached. But where such a minimum seemed deep enough to raise the barrier, and its way in lay within about 30 kJ/mol of that top, ωB97M-V at 25 °C settles it for all methods. Every method's barrier is along the path that is lowest by ωB97M-V, which needn't be its own lowest. Rates are Eyring's, with no tunnelling or recrossing. The continuum is that of pure water at 25 °C at every temperature, which is a rough stand-in for a hot or concentrated bath, and its own entropy is counted in the energy. Bringing molecules together costs a gas's entropy here, so a barrier from the separate reactants probably grows too fast with temperature, by roughly 15 kJ/mol in 100 K, and these rates give no reliable activation energy."}, "known_errors": "These calculations missed their check against measurements, in every method. On 31 measured rates of molecules in water, ωB97M-V's barriers are 13 kJ/mol (17%) off on average, which is over a hundredfold in rate. It orders 49 of 53 clearly different pairs of molecules' rates rightly, but its differences are about as far off as the measured ones are large. Against 19 etch rates of Si, Ge and their compounds, each taken as one site's barrier, it's 27 kJ/mol (30%) off, and orders only 16 of 21 clear pairs rightly, so it doesn't predict selectivities. Its 22 activation energies are 30 kJ/mol (51%) too low on average. No molecule tested an oxidation, fluoride's attack on Si, or any bond of Si or Ge but Si–O, and nothing tested HfO₂, ZrO₂, a low-k film or any III–V compound but AlN. For bonds of Ge, ωB97M-V rightly makes SiGe slower than Si in TMAH, but with a barrier 40 kJ/mol (46%) too high. That of Ge in H₂O₂ is 57 (83%) too high, which wrongly makes it slower than Si there, though it really etches far faster. Water's own path also runs in such a bath, so a barrier above water's doesn't mean that this etchant slows the step. In our own tests, three new searches in place of the one, with an earlier and less thorough way of following them up, moved 102 barriers by 4 kJ/mol (6%) on average, 13 of them by over 10, and by at most 26. Converging and vibrating the structures again in a triple-zeta basis on every atom moved 21 smaller cases' barriers by 1.2 kJ/mol (1.4%) on average, and by at most 4. The forces leave out the grid's response. Adding it, on a finer grid, moved 34 structures' free energies by 0.3 kJ/mol on average (0.4% of a typical barrier), and by at most 3.", "separate_reactants": {"about": "The zero of every level is the cluster alone at 1 mol/L, and the etchant together with its waters at 1 mol/L, each in the continuum.", "cluster": {"centre": "Ge1", "centre's_charge": 0.4, "centre's_neighbours": [{"atoms": "Ge1–H2", "group": "H, which leaves", "length_ang": 1.539, "bond_order": 0.97, "charge": -0.1}, {"atoms": "Ge1–H3", "group": "H", "length_ang": 1.539, "bond_order": 0.97, "charge": -0.1, "angle_from_the_leaving_atom": 110}, {"atoms": "Ge1–H4", "group": "H", "length_ang": 1.539, "bond_order": 0.97, "charge": -0.1, "angle_from_the_leaving_atom": 109}, {"atoms": "Ge1–H5", "group": "H", "length_ang": 1.539, "bond_order": 0.97, "charge": -0.1, "angle_from_the_leaving_atom": 109}], "highest_filled_eV": -11.562, "lowest_empty_eV": 1.465}, "etchant_with_its_waters": {"molecules": "NH₃ + 4 H₂O", "highest_filled_eV": -10.638, "imaginary_modes_counted_as_real_per_cm": ["34i"]}}, "mechanism": "direct: no adduct of the new group was found to lie on the path", "lowest_path_found": [{"point": "the reactants' complex", "molecules": "GeH₄ + NH₃ + 4 H₂O", "free_energy_at_25_C_kJ_per_mol": {"ωB97M-V": 28.0, "PBE0-D3(BJ)": 26.4, "r²SCAN-D4": 27.6, "LC-ωPBE-D3(BJ)": 27.1, "CCSD(T)": 29.5, "ωB97M-V in C-PCM": 36.8}, "energy_without_thermal_terms_by_ωB97M-V_kJ_per_mol": -16.5, "centre": "Ge1", "centre's_charge": 0.38, "centre's_neighbours": [{"atoms": "Ge1–H2", "group": "H, which leaves", "length_ang": 1.539, "bond_order": 0.97, "charge": -0.1}, {"atoms": "Ge1–H8", "group": "H", "length_ang": 1.539, "bond_order": 0.97, "charge": -0.1, "angle_from_the_leaving_atom": 109}, {"atoms": "Ge1–H9", "group": "H", "length_ang": 1.54, "bond_order": 0.97, "charge": -0.09, "angle_from_the_leaving_atom": 109}, {"atoms": "Ge1–H10", "group": "H", "length_ang": 1.536, "bond_order": 0.97, "charge": -0.1, "angle_from_the_leaving_atom": 109}]}, {"point": "saddle 1", "what": "Between the two ends of its descents, Ge1–O3 forms, Ge1–H2 breaks and H15 moves from N4 to H2.", "unstable_mode_per_cm": "1155i", "that_mode_mostly_changes": ["N4–H15", "H2–H15"], "free_energy_at_25_C_kJ_per_mol": {"ωB97M-V": 151.0, "PBE0-D3(BJ)": 137.3, "r²SCAN-D4": 127.7, "LC-ωPBE-D3(BJ)": 150.5, "CCSD(T)": 165.1, "ωB97M-V in C-PCM": 153.0}, "energy_without_thermal_terms_by_ωB97M-V_kJ_per_mol": 116.3, "centre": "Ge1", "centre's_charge": 0.66, "centre's_neighbours": [{"atoms": "Ge1–H2", "group": "H₂, which leaves", "length_ang": 1.95, "bond_order": 0.34, "charge": -0.28}, {"atoms": "Ge1–O3", "group": "OH", "length_ang": 1.975, "bond_order": 0.48, "charge": -0.85, "hydrogen_bonds_accepted": 2, "angle_from_the_leaving_atom": 178}, {"atoms": "Ge1–H8", "group": "H", "length_ang": 1.535, "bond_order": 0.93, "charge": -0.11, "angle_from_the_leaving_atom": 85}, {"atoms": "Ge1–H9", "group": "H", "length_ang": 1.535, "bond_order": 0.94, "charge": -0.11, "angle_from_the_leaving_atom": 85}, {"atoms": "Ge1–H10", "group": "H", "length_ang": 1.533, "bond_order": 0.94, "charge": -0.11, "angle_from_the_leaving_atom": 86}], "other_changing_bonds": [{"atoms": "H2–H15", "length_ang": 1.02, "bond_order": 0.42}, {"atoms": "N4–H15", "length_ang": 1.314, "bond_order": 0.43}], "other_imaginary_modes_counted_as_real_per_cm": ["14i"]}, {"point": "the products' complex", "molecules": "GeH₄O + NH₃ + H₂ + 3 H₂O", "free_energy_at_25_C_kJ_per_mol": {"ωB97M-V": 23.4, "PBE0-D3(BJ)": 26.9, "r²SCAN-D4": 18.5, "LC-ωPBE-D3(BJ)": 25.5, "CCSD(T)": 25.5, "ωB97M-V in C-PCM": 24.9}, "energy_without_thermal_terms_by_ωB97M-V_kJ_per_mol": 2.3, "centre": "Ge1", "centre's_charge": 0.81, "centre's_neighbours": [{"atoms": "Ge1–H2", "group": "H₂, which leaves", "length_ang": 5.156, "bond_order": 0, "charge": -0.0}, {"atoms": "Ge1–O5", "group": "OH", "length_ang": 1.822, "bond_order": 0.74, "charge": -0.84, "hydrogen_bonds_accepted": 2}, {"atoms": "Ge1–H8", "group": "H", "length_ang": 1.534, "bond_order": 0.95, "charge": -0.1}, {"atoms": "Ge1–H9", "group": "H", "length_ang": 1.539, "bond_order": 0.94, "charge": -0.11}, {"atoms": "Ge1–H10", "group": "H", "length_ang": 1.539, "bond_order": 0.94, "charge": -0.11}], "imaginary_modes_counted_as_real_per_cm": ["24i"]}], "barrier": {"at_25_C_kJ_per_mol": {"ωB97M-V": 151.0, "PBE0-D3(BJ)": 137.3, "r²SCAN-D4": 127.7, "LC-ωPBE-D3(BJ)": 150.5, "CCSD(T)": 165.1, "ωB97M-V in C-PCM": 153.0}, "range_over_the_methods_kJ_per_mol": 37.4, "that_range_as_percent_of_ωB97M-V's_barrier": 25, "by_ωB97M-V_it_runs": "from the separate reactants to saddle 1", "its_parts_by_ωB97M-V_kJ_per_mol": {"energy_in_a_vacuum": 162.8, "the_continuum": -46.5, "zero_point_energy": -4.0, "thermal_enthalpy": -0.6, "minus_T_times_entropy": 39.3}, "the_same_rise_by_the_structures'_B3LYP-D4_kJ_per_mol": 147.5}, "rates": [{"celsius": 25, "barrier_by_ωB97M-V_kJ_per_mol": 151.0, "log10_of_the_rate_per_second_with_1_mol_per_L_of_etchant": {"ωB97M-V": -13.7, "PBE0-D3(BJ)": -11.3, "r²SCAN-D4": -9.6, "LC-ωPBE-D3(BJ)": -13.6, "CCSD(T)": -16.1, "ωB97M-V in C-PCM": -14.0}, "log10_of_the_dilute_rate_constant_from_the_separate_reactants_by_ωB97M-V_L_per_mol_s": -13.7}, {"celsius": 80, "barrier_by_ωB97M-V_kJ_per_mol": 158.8, "log10_of_the_rate_per_second_with_1_mol_per_L_of_etchant": {"ωB97M-V": -10.6, "PBE0-D3(BJ)": -8.6, "r²SCAN-D4": -7.2, "LC-ωPBE-D3(BJ)": -10.6, "CCSD(T)": -12.7, "ωB97M-V in C-PCM": -10.9}}], "net_reaction": {"about": "That bond's reaction with the neutral reagent, between separate molecules in the continuum with no explicit water, each at 1 mol/L but for water, which is pure. Against eight measured equilibria, ωB97M-V's net reactions are 28 kJ/mol (109%) too favourable for the four in which HF replaces a borate's OH, and 6 (47%) off on average for the rest.", "smiles": "O + [GeH4] >> [H][H] + [OH][GeH3]", "free_energy_at_25_C_kJ_per_mol": {"ωB97M-V": 1.5, "PBE0-D3(BJ)": 7.2, "r²SCAN-D4": -1.9, "LC-ωPBE-D3(BJ)": 5.3, "CCSD(T)": 4.7, "ωB97M-V in C-PCM": -0.6}, "energy_without_thermal_terms_by_ωB97M-V_kJ_per_mol": 14.8}, "other_saddles_or_held_points": {"about": "These are the structures' own B3LYP-D4 energies, with no thermal terms, above the reactants' complex. None is on the paths above.", "list": [{"between": ["the reactants' complex", "an adduct"], "is_a_saddle": true, "energy_kJ_per_mol": 120.3, "changing_bonds_ang": ["Ge–O 2.47", "O–H 4.78"]}]}, "starts_in_the_search": 9742, "series": ["Ge–H, with H or SiH₃ on the centre, in which what changes is the number of SiH₃ groups on the centre", "Ge–H, with H or GeH₃ on the centre, in which what changes is the number of GeH₃ groups on the centre", "GeH₃–H with each etchant"], "structures_ang": {"the separate cluster": ["Ge 0.000 0.000 -0.001", "H 1.130 0.026 -1.045", "H -1.244 -0.674 -0.605", "H -0.348 1.440 0.415", "H 0.462 -0.792 1.236"], "the reactants' complex": ["Ge -1.802 -1.290 -0.804", "H -2.744 -1.412 0.407", "O 0.731 -0.905 1.962", "N 1.501 -0.022 -2.382", "O 1.742 0.888 0.159", "O -1.531 0.544 2.570", "O -0.324 2.591 1.006", "H -0.563 -2.174 -0.579", "H -2.539 -1.759 -2.072", "H -1.369 0.174 -0.972", "H 0.491 -1.698 1.457", "H 1.244 -1.012 -2.383", "H 0.750 0.473 -2.869", "H 1.687 0.557 -0.801", "H 2.337 0.066 -2.964", "H 1.142 -0.299 1.295", "H 2.662 1.159 0.295", "H -0.758 -0.044 2.379", "H -2.262 0.151 2.070", "H -0.826 1.954 1.559", "H 0.428 2.057 0.668"], "saddle 1": ["Ge 1.124 -0.213 0.763", "H 0.681 -0.455 2.647", "O 1.494 0.011 -1.163", "N -1.320 0.326 3.559", "O 0.325 -1.936 -2.594", "O -0.037 1.957 -2.201", "O -1.690 -0.076 -3.257", "H 1.930 -1.508 0.937", "H 1.758 1.112 1.210", "H -0.386 -0.278 0.508", "H 2.444 0.106 -1.333", "H 0.809 -1.253 -2.049", "H 0.062 -2.620 -1.960", "H -1.523 1.276 3.235", "H -0.195 -0.110 3.038", "H 0.576 1.280 -1.795", "H -2.100 -0.282 3.290", "H -1.069 -0.813 -3.063", "H -0.414 2.433 -1.447", "H -1.256 0.337 4.581", "H -1.213 0.708 -2.906"], "the products' complex": ["Ge -0.422 -2.118 -1.624", "H 0.906 1.804 1.449", "O -2.237 1.327 2.109", "N 2.662 0.001 -0.849", "O 0.076 -0.723 -0.564", "O -0.544 -0.957 2.133", "O -1.570 1.427 -0.549", "H -1.922 -2.281 -1.348", "H -0.135 -1.735 -3.087", "H 0.386 -3.356 -1.198", "H 1.321 2.439 1.511", "H -0.935 0.664 -0.601", "H 2.844 0.877 -0.352", "H -3.181 1.115 2.167", "H 2.935 0.153 -1.823", "H 1.054 -0.463 -0.683", "H -1.045 2.209 -0.778", "H -0.289 -0.921 1.182", "H -1.160 -0.200 2.232", "H 3.311 -0.692 -0.468", "H -2.056 1.430 1.141"]}, "run_times": ["search by a learned potential (OrbMol-v2) plus a model of solvation, 2 runs (16 to 21 atoms): 433 to 1,219 s each on 16 vCPUs (AMD EPYC).", "convergence of saddles, with the descents to their ends, by B3LYP-D4 in C-PCM water, in PySCF, 3 runs (21 atoms): 670 to 1,120 s each on 4 vCPUs (AMD EPYC).", "relaxation of the lowest candidates by B3LYP-D4 in C-PCM water, in PySCF, 7 runs (2 to 21 atoms): 12 to 563 s each on 4 vCPUs (AMD EPYC).", "vibrations by B3LYP-D4 in C-PCM water, in PySCF, 3 runs (21 atoms): 213 to 525 s each on 16 vCPUs (AMD EPYC, Intel Xeon).", "def2-TZVPD single points in PySCF, in four functionals in SMD water, and in ωB97M-V also in C-PCM and a vacuum, 10 runs (2 to 21 atoms): 5 to 624 s each on 4 vCPUs (AMD EPYC).", "search by a learned potential (OrbMol-v2) plus a model of solvation, 4 runs (2 to 6 atoms): 10 to 15 s each on 4 vCPUs (AMD EPYC).", "vibrations by B3LYP-D4 in C-PCM water, in PySCF, 5 runs (2 to 16 atoms): 4 to 267 s each on 4 vCPUs (AMD EPYC)."]}